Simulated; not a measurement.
{"formula": "Fe5Ir", "space_group": "Cmmm", "property": "surface energy and work function", "of": {"face": "(1 1 0)", "terminations": ["Fe, with Fe at 0.63 Å, Fe at 1.23 Å and Ir at 1.87 Å beneath it as cut", "Fe, with Fe at 0.60 Å and Ir at 1.24 Å beneath it as cut"]}, "method": {"name": "r²SCAN on a slab", "program": "dft", "known_error": "In our r²SCAN tests on four faces of Fe and Ni, work functions were 0.25 to 1.0 eV too low, and Fe's mean surface energy matched measurement; other magnets' are untested."}, "notes": ["The slab was started in the crystal's magnetic order, and no other was tried at the face.", "The surface stress is rough: in our test on one face of a metal, it went from 0.8 to 1.9 N/m with the mesh and the thickness.", "The moments are sizes, for each element's outermost atoms, however deep those lie. Each is within a sphere whose radius is about 0.4 of its atom's shortest bond, so a change in that bond at the face changes the value by that alone.", "The cut breaks 60.3 Fe–Fe (2.49 to 2.94 Å) and 20.1 Fe–Ir (2.53 to 2.91 Å) bonds per nm², for the two new faces together.", "The slab's two sides differ, so its energy and stress are their means, and any pair of numbers is in the order of the terminations.", "The slab is bare and stoichiometric. A learned potential (PET-OMat) chose its cut and starting positions, from which r²SCAN relaxed it, with its middle held. A reconstruction may have been missed, and no other thickness was tried.", "The values leave out spin–orbit coupling.", "The remaining notes are on the crystal's structure and ground state.", "r²SCAN puts the magnetic metals Cr, Fe and Co too low in energy beside many of their compounds, so one that has been made can seem unstable, most of all where that element is among its competing phases.", "The magnetic orders were compared without spin–orbit coupling, which is strong on Ir, and can change which is lowest.", "r²SCAN can give a metal moments that are too large, or that the real one lacks, and can choose the wrong order."], "structure": {"cell": {"a": 4.121, "b": 8.767, "c": 4.106}, "sites": [["Fe", "2a", 0, 0, 0], ["Fe", "4i", 0, 0.3301, 0], ["Fe", "4j", 0, 0.168, 0.5], ["Ir", "2c", 0.5, 0, 0.5]], "relaxed_in": "r²SCAN", "starting_structure": "a calculated one from the Alexandria database", "slab": {"atoms": 18, "thickness_A": 11.2, "surface_cell": {"a": 4.11, "b": 4.84, "gamma": 90.0}}}, "values": {"mean_surface_energy_J_per_m2": 2.59, "work_function_eV": [3.89, 4.01], "mean_tensile_surface_stress_averaged_over_directions_N_per_m": 0.6, "outer_atoms_move_out_from_slab_middle_A": [{"Fe": -0.25}, {"Fe": -0.16}], "moment_within_spheres_of_topmost_atoms_μB": [{"Fe": 3.09, "Ir": 0.76}, {"Fe": 3.13, "Ir": 0.74}], "their_moment_within_spheres_in_the_crystal_μB": [{"Fe": 2.88, "Ir": 0.77}, {"Fe": 2.91, "Ir": 0.77}]}, "ground_state": {"method": "r²SCAN", "program": "dft", "energy_above_hull_meV_per_atom": 2, "magnetic_order": "ferromagnetic"}, "notes_on_the_results": {"notes": ["Another cut of this face gives 2.61 J/m²."]}, "run_times": {"this_property": ["The learned potential PET-OMat, first guess at the structure, which DFT may not use (6 atoms): 9 s on 4 vCPUs (AMD EPYC).", "The learned potential PET-OMat, screening and relaxations of candidate slabs, 4 runs (at most 96 atoms): from 26 s (1 face) to 2.5 min (14 faces) on 16 vCPUs (AMD EPYC), summing to 4.2 min.", "r²SCAN relaxation in a fixed cell, 3 runs (18 atoms, spin-polarised, cell with vacuum, 5 steps): from 2.5 min to 5.3 min (both of those: 81 k-points) on 4 vCPUs (Intel Xeon), summing to 11 min.", "r²SCAN relaxation in a fixed cell (36 atoms, 40 k-points, spin-polarised, cell with vacuum, 5 steps): 3.4 min on 16 vCPUs (Intel Xeon).", "r²SCAN single point, 6 runs (spin-polarised): from 81 s (6 atoms, 3,136 k-points) to 6.8 min (6 atoms, 3,024 k-points) on 4 vCPUs, summing to 20 min.", "r²SCAN single point, 2 runs (spin-polarised): 64 s (12 atoms, 1,512 k-points) and 3.1 min (36 atoms, 84 k-points, cell with vacuum) on 16 vCPUs (Intel Xeon).", "Together these used 5.2 vCPU-hours.", "These runs were for 4 cuts of its faces together."]}}